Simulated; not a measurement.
{"formula": "Ni2B", "space_group": "Pnma", "property": "relaxed structure and formation energy", "method": {"name": "r²SCAN", "program": "dft", "known_error": "On alloys and other crystals with few anions or none in our tests, it missed measured formation enthalpies by 0.05 eV per atom and volumes by 1.5% on average. Its competing phases and elements may have used any of our builds. Put on one zero, their energies agreed within 0.13 meV per atom in nine of ten, but about one magnetic run in fifty ended in another state."}, "notes": ["A learned potential took the relaxation's first steps, and DFT finished it. No distortion of lower symmetry was looked for, except any that an order of spins or orbitals brings, so the crystal may be unstable against one.", "The hull is built from a list of measured and predicted phases of these elements, in the same method. Most of those were relaxed by a learned potential and then loosely by DFT, which in a few left the potential's cell as it was.", "In our tests the cohesive energies of 22 transition metals missed by 0.4 eV per atom on average, and a compound carries its elements' errors in proportion.", "The states at the Fermi level are averaged over about 0.1 eV.", "A label such as Ni1 counts that element's sites, in the structure's order.", "The formation energy is relative to ferromagnetic fcc Ni and α-rhombohedral B."], "structure": {"cell": {"a": 5.203, "b": 3.205, "c": 6.234}, "sites": [["Ni", "4c", 0.0266, 0.25, 0.1685], ["Ni", "4c", 0.1476, 0.25, 0.5654], ["B", "4c", 0.2542, 0.25, 0.8774]], "relaxed_in": "r²SCAN", "before_relaxation": {"source": "a calculated one from the Alexandria database", "space_group": "Pnma", "cell": {"a": 5.262, "b": 3.233, "c": 6.291}, "sites": [["Ni", "4c", 0.026, 0.25, 0.1682], ["Ni", "4c", 0.1476, 0.25, 0.5656], ["B", "4c", 0.2548, 0.25, 0.8781]]}}, "values": {"formation_energy_eV_per_atom": -0.261, "energy_above_hull_meV_per_atom": 27, "cohesive_energy_eV_per_atom": 5.43, "band_gap_eV": 0.0, "states_at_fermi_level_per_eV_per_atom": 0.56, "unenhanced_sommerfeld_coefficient_mJ_per_K2_per_mol_of_atoms": 1.31, "density_g_per_cm3": 8.19, "volume_Å3_per_atom": 8.66, "magnetic_order": "none", "dimensions_of_bonding": 3, "is_polar": false, "nearest_neighbours_Å": {"Ni–B": 2.02}, "neighbours": {"Ni1": "5 B (1 at 2.17, 2 at 2.19 and 2 at 2.36 Å) and 8 Ni at 2.42 to 2.66 Å", "Ni2": "4 B (1 at 2.02, 2 at 2.05 and 1 at 2.08 Å) and 8 Ni at 2.37 to 2.55 Å [NiB₄ tetrahedron, angles 96 to 119°]", "B": "9 Ni at 2.02 to 2.36 Å"}, "lowest_mixture_of_other_formulas": [{"formula": "Ni5B2", "space_group": "C2/c", "share_of_atoms": 0.667, "formation_energy_eV_per_atom": -0.261, "structure_is_by_analogy": true}, {"formula": "Ni4B3", "space_group": "Pnma", "share_of_atoms": 0.333, "formation_energy_eV_per_atom": -0.283, "structure_is_from": "the Materials Project"}], "energy_above_that_mixture_meV_per_atom": 8}, "measured": ["Measured on Ni2B (I4/mcm): band gap 0 eV (metallic, no gap).", "Measured on Ni2B (I4/mcm): density 7.9 g/cm³ (298 K).", "Measured on Ni2B (CuAl2 type, I4/mcm): density 7.9 g/cm³.", "Measured on Ni2B (tetragonal, I4/mcm): formation enthalpy -63.8 kJ/mol (298 K).", "Measured on Ni2B (I4/mcm): volume 8.82 Å³/atom (diffraction)."], "notes_on_the_results": {"notes": ["The crystal lies 27 meV per atom above another structure of this formula, a measured one (COD 1511265) in space group I4/mcm. That structure has a formation energy of −0.288 eV per atom and 8.5 Å³ per atom, and is listed with 6 atoms in its primitive cell. On its own mesh of k-points, that structure's gap is zero in r²SCAN.", "No lower state came from starting with parallel spins."]}, "run_times": {"relaxation_and_ground_state": ["The learned potential PET-OMat, first guess at the structure, which DFT may not use (12 atoms): 8 s on 4 vCPUs (Intel Xeon).", "r²SCAN single point, 5 runs (12 atoms): from 9 s (90 k-points, spin-polarised) to 22 s (840 k-points) on 4 vCPUs (AMD EPYC), summing to 72 s.", "r²SCAN relaxation (12 atoms, 360 k-points, 5 steps): 7 s on 16 vCPUs (AMD EPYC).", "r²SCAN single point with band energies (12 atoms, 420 k-points, bands at 350 k-points): 9 s on 16 vCPUs (AMD EPYC).", "Together these used 9.6 vCPU-minutes."]}}